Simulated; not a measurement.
{"formula": "VMnRuAl", "space_group": "F-43m", "property": "magnetocrystalline anisotropy and orbital moments", "method": {"name": "r²SCAN with spin–orbit coupling, by second variation with a local stand-in for r²SCAN's exchange–correlation kernel in the spins' response", "program": "dft", "known_error": "We haven't tested its orbital moments against measurements."}, "notes": ["Orbital moments are means over a site's atoms, within atomic spheres, in second variation, and positive where parallel to the atom's spin.", "The finest k-mesh has 729 points, with 42 empty bands and a smearing of 0.1 eV.", "The remaining notes are on the crystal's structure and ground state.", "r²SCAN can give a metal moments that are too large, or that the real one lacks, and can choose the wrong order."], "structure": {"cell": {"a": 5.916}, "sites": [["V", "4a", 0, 0, 0], ["Mn", "4c", 0.25, 0.25, 0.25], ["Ru", "4d", 0.75, 0.75, 0.75], ["Al", "4b", 0.5, 0.5, 0.5]], "relaxed_in": "r²SCAN", "starting_structure": "a calculated one from the Open Quantum Materials Database"}, "values": {"anisotropy_constant_MJ_per_m3": null, "spin_magnetisation_T": 0.23, "orbital_moments_μB": {"spins along a": {"V": -0.012, "Mn": 0.033, "Ru": 0.016, "Al": 0.002}}}, "ground_state": {"method": "r²SCAN", "program": "dft", "energy_above_hull_meV_per_atom": 86, "magnetic_order": "ferrimagnetic"}, "notes_on_the_results": {"notes": ["In the calculated order, spins are opposed in all of the Mn–V pairs at 2.56 Å. The real crystal's pattern can be another.", "Spin–orbit coupling is added to the collinear state by second variation. In r²SCAN the spin moments within atomic spheres are V −1.07, Mn 2.11, Ru 0.15 μB.", "The crystal and its order are cubic, so to second order in the coupling no direction is favoured. The fourth-order constant that is left isn't calculated. In a metal it is usually some hundredths of a MJ/m³, but can be much more where an atom has a large orbital moment."]}, "run_times": {"this_property": ["r²SCAN single point with force-theorem magnetic anisotropy (4 atoms, 9×9×9 k-mesh, spin-polarised): 30 s on 4 vCPUs (Intel Xeon)."]}}